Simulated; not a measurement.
{"material": "amorphous SiO₂/largely crystalline HfO₂ with an oxide layer of 50% Ag and 50% Sn", "family": "dipole layers between amorphous silica and largely crystalline hafnia", "design": {"dopant": "Ag", "codopant": "Sn", "share": 50}, "added_cations_1e14_per_cm2": {"Ag": 3.63, "Sn": 3.63}, "method": "Learned potentials made this structure. NEP89 quenched the two films, and PET-MAD relaxed them, and then, with every mass set to 25 u, melted the middle of the stack at 5000 K, held it at 3200 K for 4.5 ps, cooled it to 1400 K in 9 ps and then to 100 K, and relaxed it. r²SCAN at 500 eV (PAW, Γ point, dipole correction) then relaxed it for up to 12 steps, towards 0.12 eV/Å. Atoms tagged 0 stayed where the potentials put them, and those tagged 2 moved as one body. The undoped stacks' and crystalline oxides' values were calculated beforehand in the DFT code, with the same PAW files. A threshold shift is the vacuum step of a blank, which is the same stack with a layer of HfO₂, less this stack's.", "check_against_measurements": "This method missed its check: for six elements, differences between mean shifts were 0.32 V off, where 0.25 was allowed and predicting no change gives 0.44. That supports a large change's direction, and not its size. The other quantities are unchecked. No measured shift was compared for Ag. No measured shift was compared for Sn.", "limits": "There is no silicon channel, gate metal or fixed charge, and the layer was put at the interface by hand. The potentials have no explicit long-range electrostatics. PET-MAD's energies favour large dipoles more than r²SCAN's do, so it probably exaggerates differences between layers. The slab's free faces can set its gap. The melt's height is fixed by an assumed volume for each oxide, which the added thickness mostly repeats.", "note": "This is one small glass. Its step scatters from glass to glass by 0.6 to 1.2 V, depending on the layer, so only the mean of many is a prediction. A state's shares are as the DFT code divides it among the atoms, and another division would give other shares.", "zero_of_the_shifts": "The blank only adds HfO₂ to HfO₂, which should shift nothing, yet its vacuum step lies 0.26 ± 0.05 V from that of the stack with no layer, for an unknown cause. So the zero of these shifts is unsure by about that much, and those from the blank were mostly more negative than the measured ones.", "threshold_shift_of_all_cells_V": {"mean": -0.548, "standard_error": 0.089, "cells": 108, "mean_from_the_stack_with_no_layer": -0.274}, "r2SCAN": {"vacuum_step_hafnia_less_silica_eV": -1.176, "slab_gap_eV": 0.316, "highest_filled_state_shares": {"O": 0.46, "Si": 0.02, "Hf": 0.01, "Sn": 0.03, "Ag": 0.48}, "lowest_empty_state_shares": {"O": 0.49, "Si": 0.02, "Hf": 0.01, "Sn": 0.07, "Ag": 0.4}, "threshold_shift_V": 0.2, "largest_force_left_eV_per_angstrom": 0.117, "dopants": {"Ag": {"effective_coordination_number": 2.7, "oxygen_bond_angstrom": 2.22, "share_of_its_oxygens_on_Si": 0.8, "share_of_its_oxygens_on_Hf": 0.3}, "Sn": {"effective_coordination_number": 4.61, "oxygen_bond_angstrom": 2.032, "share_of_its_oxygens_on_Si": 0.32, "share_of_its_oxygens_on_Hf": 0.74}}, "Si_O_Si_bridges": 43, "oxygens_on_one_Si": 10, "O_O_bonds": 0}, "structure_from_the_learned_potentials": {"cell_angstrom": [10.5, 10.5, 29.0], "elements": "O O O O O O Si O Si Si Si O O O O O Si Si Si O O O O O O Si Si Si O O O Si O O O O Si O O O O Si O O O O Si Si O O Si Si O O Si O O O O O Si Si Si Si O O O Si O O O Si O O Hf O O Hf O Hf O O O Hf O Hf O O O O Hf O Hf Hf Hf Hf O O O O O O Hf O O O Hf O Hf O O O O Hf O O Hf Hf O O O Hf O O Hf O Hf O O O Hf Hf O O O Hf Hf O O O O Hf O O Sn O O O Sn O O Ag O O Ag O Sn Sn O Ag O Ag", "tags": "101110011011010001010010011000100001011110010000100011110011111001010101211122122221221112212111211211222111121122221212211221122111221221112221111111111111111111", "positions_angstrom": [[8.033, 2.327, 10.388], [5.072, 6.774, 6.649], [6.098, 5.912, 9.939], [9.406, 3.764, 12.273], [2.198, 7.671, 12.278], [7.881, 7.636, 6.312], [1.552, 8.604, 6.655], [5.916, 8.215, 11.138], [4.579, 5.329, 9.859], [4.148, 9.952, 6.487], [9.295, 7.077, 13.798], [2.459, 5.334, 14.628], [2.979, 3.093, 6.557], [4.737, 1.831, 12.414], [3.766, 5.393, 8.379], [9.77, 1.144, 8.744], [4.413, 2.364, 6.788], [3.31, 8.261, 13.334], [8.202, 1.289, 9.148], [3.578, 6.104, 10.86], [1.189, 4.68, 8.138], [5.832, 3.13, 6.48], [8.41, 1.604, 13.116], [2.469, 7.542, 7.519], [9.342, 5.638, 5.591], [2.064, 6.431, 11.248], [3.562, 0.637, 12.103], [9.357, 4.074, 6.038], [6.7, 7.83, 8.504], [0.802, 9.751, 7.518], [1.182, 6.694, 9.916], [0.252, 5.694, 8.999], [4.373, 0.968, 5.94], [9.897, 6.681, 7.999], [2.63, 5.498, 6.056], [8.406, 7.818, 10.295], [3.447, 0.871, 8.941], [6.748, 3.475, 12.313], [0.082, 9.674, 9.934], [4.687, 3.846, 10.589], [1.251, 5.118, 11.912], [7.42, 2.819, 6.76], [1.883, 1.278, 8.758], [4.475, 4.372, 13.244], [0.444, 3.66, 5.95], [4.423, 2.023, 8.376], [1.805, 4.212, 6.682], [0.62, 0.262, 8.758], [5.395, 1.062, 16.2], [3.784, 10.035, 8.08], [9.432, 7.019, 6.459], [6.34, 7.835, 6.926], [4.014, 9.652, 12.769], [9.815, 4.94, 10.067], [6.792, 7.454, 10.055], [2.562, 8.608, 14.713], [8.34, 2.939, 5.352], [7.462, 1.465, 7.693], [4.327, 7.001, 13.743], [3.697, 0.505, 10.482], [5.129, 3.401, 12.093], [10.1, 5.085, 11.661], [4.075, 5.497, 14.385], [3.541, 6.37, 7.104], [8.438, 3.956, 7.436], [7.914, 10.291, 9.697], [2.795, 9.296, 5.782], [8.176, 2.727, 11.975], [5.598, 9.187, 6.362], [8.979, 9.706, 12.016], [0.24, 7.899, 5.915], [9.036, 9.337, 10.463], [7.612, 3.061, 21.63], [3.259, 3.293, 17.761], [2.293, 6.549, 19.486], [10.286, 3.62, 16.279], [7.612, 10.062, 21.631], [3.774, 1.307, 22.127], [0.802, 8.035, 16.601], [1.108, 6.556, 23.222], [7.656, 1.309, 23.587], [10.14, 6.558, 21.828], [10.14, 3.058, 21.83], [7.278, 3.168, 19.458], [2.403, 4.807, 23.598], [1.109, 3.056, 23.223], [0.91, 7.907, 19.449], [8.135, 1.343, 19.847], [5.69, 10.466, 18.58], [7.656, 4.809, 23.586], [6.363, 3.056, 23.217], [3.624, 8.113, 20.013], [9.026, 4.807, 22.115], [2.256, 3.172, 19.553], [4.653, 4.735, 17.905], [7.363, 9.958, 19.563], [10.462, 1.307, 23.643], [2.241, 1.289, 16.576], [4.833, 5.135, 15.795], [5.216, 1.306, 23.648], [5.799, 8.524, 16.633], [8.374, 3.56, 17.889], [1.109, 10.056, 23.223], [10.462, 4.808, 23.644], [2.362, 6.56, 21.641], [6.336, 8.065, 19.439], [10.165, 4.597, 18.354], [8.734, 4.757, 20.028], [4.102, 1.302, 17.784], [10.138, 10.056, 21.832], [7.53, 9.92, 14.575], [0.363, 10.271, 17.651], [4.887, 10.057, 21.835], [6.363, 6.556, 23.216], [2.403, 1.31, 23.6], [5.216, 8.306, 23.648], [1.836, 9.797, 16.15], [9.026, 1.307, 22.115], [1.001, 4.871, 19.885], [2.361, 3.061, 21.64], [7.613, 6.561, 21.63], [7.696, 6.575, 19.514], [1.312, 5.577, 17.578], [2.404, 8.309, 23.597], [3.775, 8.306, 22.126], [8.808, 8.396, 20.005], [6.824, 10.157, 16.421], [5.216, 4.806, 23.648], [7.655, 8.308, 23.585], [3.791, 6.609, 17.946], [10.065, 8.485, 18.211], [0.196, 1.656, 16.822], [10.462, 8.306, 23.645], [4.887, 3.057, 21.835], [6.336, 5.216, 18.951], [6.363, 10.056, 23.217], [9.026, 8.307, 22.115], [0.516, 2.642, 18.63], [3.434, 1.522, 19.788], [8.244, 9.575, 17.804], [4.887, 6.556, 21.834], [3.774, 4.806, 22.127], [2.361, 10.063, 21.641], [3.627, 4.767, 19.893], [9.371, 10.362, 13.83], [8.652, 1.344, 16.283], [5.643, 2.814, 18.392], [9.138, 6.528, 18.069], [4.678, 8.454, 18.309], [9.968, 5.972, 14.817], [0.374, 0.485, 14.996], [6.26, 1.707, 14.282], [2.175, 1.11, 12.665], [3.354, 9.761, 17.508], [6.625, 8.759, 12.974], [10.027, 8.469, 14.123], [1.146, 6.276, 15.756], [8.256, 3.275, 15.85], [9.584, 6.451, 12.307], [1.789, 3.123, 13.276], [7.694, 7.104, 13.998], [6.985, 5.437, 15.072]]}, "structure_after_r2SCAN": {"cell_angstrom": [10.5, 10.5, 29.0], "elements": "O O O O O O Si O Si Si Si O O O O O Si Si Si O O O O O O Si Si Si O O O Si O O O O Si O O O O Si O O O O Si Si O O Si Si O O Si O O O O O Si Si Si Si O O O Si O O O Si O O Hf O O Hf O Hf O O O Hf O Hf O O O O Hf O Hf Hf Hf Hf O O O O O O Hf O O O Hf O Hf O O O O Hf O O Hf Hf O O O Hf O O Hf O Hf O O O Hf Hf O O O Hf Hf O O O O Hf O O Sn O O O Sn O O Ag O O Ag O Sn Sn O Ag O Ag", "tags": "101110011011010001010010011000100001011110010000100011110011111001010101211122122221221112212111211211222111121122221212211221122111221221112221111111111111111111", "positions_angstrom": [[8.033, 2.405, 10.318], [5.072, 6.774, 6.649], [6.104, 5.868, 9.912], [9.283, 3.938, 12.289], [2.179, 7.71, 12.167], [7.881, 7.636, 6.312], [1.552, 8.604, 6.655], [5.866, 8.105, 11.128], [4.568, 5.316, 9.831], [4.148, 9.952, 6.487], [9.299, 7.248, 13.754], [2.399, 5.234, 14.594], [2.979, 3.093, 6.557], [4.791, 1.786, 12.317], [3.766, 5.393, 8.379], [9.77, 1.144, 8.744], [4.413, 2.364, 6.788], [3.244, 8.193, 13.293], [8.202, 1.289, 9.148], [3.594, 6.084, 10.862], [1.189, 4.68, 8.138], [5.832, 3.13, 6.48], [8.24, 1.747, 13.008], [2.469, 7.542, 7.519], [9.342, 5.638, 5.591], [2.064, 6.423, 11.19], [3.574, 0.618, 12.103], [9.357, 4.074, 6.038], [6.7, 7.83, 8.504], [0.802, 9.751, 7.518], [1.216, 6.704, 9.853], [0.252, 5.694, 8.999], [4.373, 0.968, 5.94], [9.897, 6.681, 7.999], [2.63, 5.498, 6.056], [8.372, 7.838, 10.325], [3.447, 0.871, 8.941], [6.662, 3.605, 12.177], [0.054, 9.684, 9.947], [4.613, 3.801, 10.482], [1.239, 5.162, 11.894], [7.42, 2.819, 6.76], [1.883, 1.278, 8.758], [4.366, 4.288, 13.138], [0.444, 3.66, 5.95], [4.423, 2.023, 8.376], [1.805, 4.212, 6.682], [0.62, 0.262, 8.758], [5.092, 1.135, 15.935], [3.784, 10.035, 8.08], [9.432, 7.019, 6.459], [6.34, 7.835, 6.926], [3.976, 9.616, 12.845], [9.801, 5.002, 10.089], [6.798, 7.399, 10.032], [2.35, 8.33, 14.664], [8.34, 2.939, 5.352], [7.462, 1.465, 7.693], [4.259, 6.929, 13.668], [3.666, 0.449, 10.485], [5.063, 3.374, 11.972], [10.1, 5.198, 11.681], [3.985, 5.41, 14.262], [3.541, 6.37, 7.104], [8.438, 3.956, 7.436], [7.883, 10.311, 9.717], [2.795, 9.296, 5.782], [8.103, 2.879, 11.876], [5.598, 9.187, 6.362], [8.909, 9.77, 12.029], [0.24, 7.899, 5.915], [9.01, 9.365, 10.484], [7.232, 3.139, 21.355], [2.932, 3.366, 17.518], [1.9, 6.644, 19.223], [10.086, 3.736, 15.988], [7.231, 10.14, 21.355], [3.393, 1.385, 21.852], [0.667, 8.135, 16.552], [0.728, 6.634, 22.947], [7.275, 1.387, 23.312], [9.76, 6.636, 21.553], [9.759, 3.136, 21.555], [6.992, 3.244, 19.172], [2.022, 4.885, 23.323], [0.728, 3.134, 22.948], [0.495, 7.982, 19.266], [7.801, 1.409, 19.542], [5.356, 10.495, 18.263], [7.275, 4.887, 23.31], [5.982, 3.134, 22.942], [3.253, 8.166, 19.706], [8.645, 4.885, 21.839], [1.902, 3.264, 19.306], [4.325, 4.783, 17.746], [7.018, 10.032, 19.298], [10.082, 1.385, 23.368], [2.0, 1.376, 16.343], [4.789, 5.071, 15.656], [4.836, 1.384, 23.373], [5.432, 8.486, 16.301], [8.064, 3.617, 17.537], [0.728, 10.134, 22.948], [10.081, 4.886, 23.369], [1.982, 6.638, 21.366], [5.99, 8.12, 19.099], [9.853, 4.732, 18.067], [8.406, 4.827, 19.718], [3.794, 1.388, 17.572], [9.758, 10.134, 21.556], [7.21, 9.993, 14.357], [0.046, 10.368, 17.326], [4.506, 10.135, 21.56], [5.982, 6.634, 22.941], [2.022, 1.388, 23.324], [4.835, 8.384, 23.373], [1.529, 9.862, 15.879], [8.645, 1.385, 21.84], [0.629, 4.949, 19.635], [1.98, 3.139, 21.364], [7.233, 6.638, 21.354], [7.361, 6.652, 19.258], [1.038, 5.664, 17.362], [2.023, 8.387, 23.321], [3.394, 8.384, 21.85], [8.43, 8.49, 19.71], [6.415, 10.132, 16.186], [4.835, 4.884, 23.372], [7.274, 8.386, 23.309], [3.417, 6.664, 17.586], [9.737, 8.581, 17.966], [0.012, 1.773, 16.584], [10.081, 8.383, 23.37], [4.506, 3.134, 21.56], [6.019, 5.266, 18.728], [5.982, 10.133, 22.942], [8.646, 8.384, 21.839], [0.182, 2.749, 18.365], [3.078, 1.594, 19.515], [7.905, 9.701, 17.503], [4.506, 6.634, 21.558], [3.393, 4.884, 21.851], [1.98, 10.141, 21.365], [3.264, 4.871, 19.622], [9.108, 10.584, 13.837], [8.557, 1.426, 15.753], [5.321, 2.865, 18.176], [8.796, 6.635, 17.778], [4.308, 8.48, 18.02], [10.011, 6.175, 14.75], [0.309, 0.661, 14.702], [6.068, 2.155, 14.326], [2.24, 1.141, 12.724], [3.063, 9.846, 17.207], [6.581, 8.811, 12.827], [9.824, 8.704, 14.219], [1.252, 6.515, 15.593], [8.139, 3.423, 15.505], [9.661, 6.631, 12.275], [1.795, 2.917, 13.899], [7.659, 7.166, 13.844], [6.769, 5.832, 15.128]]}, "run_times": ["melt and quench of 2 cells with the learned potential PET-MAD, 64 runs (162 atoms): 2,588 to 4,811 s each on 4 vCPUs (AMD EPYC, Intel Xeon).", "r²SCAN relaxation, 127 runs (162 atoms): 123 to 1,212 s each on 16 vCPUs (AMD EPYC, Intel Xeon).", "HSE06 single point, 3 runs (162 atoms): 427 to 565 s each on 16 vCPUs (AMD EPYC)."]}